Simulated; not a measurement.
{"formula": "Pd15Cu4In", "space_group": "P4/mmm", "property": "plasma frequency and Fermi velocity", "method": {"name": "r²SCAN", "program": "The DFT code and BoltzTraP2 26.3.1", "known_error": "In our tests on 28 metals, its plasma frequencies missed the measured ones by 13% in the median and were mostly too high, most of all in the magnets Fe and FeSn, at 1.7 and 2.6 times the measured."}, "caution": "Some of these results are doubtful; see the notes after them.", "values": {"plasma_frequency_eV": null, "rms_fermi_velocity_1e5_m_per_s": null, "resistivity_times_mean_free_path_1e-16_ohm_m2": null}, "structure": {"cell": {"a": 3.883, "c": 19.237}, "sites": [["Pd", "1a", 0, 0, 0], ["Pd", "2e", 0, 0.5, 0.5], ["Pd", "2g", 0, 0, 0.2061], ["Pd", "2g", 0, 0, 0.4023], ["Pd", "4i", 0, 0.5, 0.1073], ["Pd", "4i", 0, 0.5, 0.3041], ["Cu", "2h", 0.5, 0.5, 0.2058], ["Cu", "2h", 0.5, 0.5, 0.4018], ["In", "1c", 0.5, 0.5, 0]], "relaxed_in": "r²SCAN", "starting_structure": "a calculated one from the Alexandria database"}, "ground_state": {"method": "r²SCAN", "program": "dft", "energy_above_hull_meV_per_atom": 14, "magnetic_order": "none"}, "notes_on_the_results": {"notes": ["The sums over the Fermi surface are at 300 K, without spin–orbit coupling. The plasma frequency is Drude's, unscreened. All electrons are taken to have one mean free path λ, which isn't calculated. Correlations that make electrons heavier are left out. The figures below failed a check, so they are only a guide, and aren't given as values.", "The plasma frequency is 4.67 eV in the ab plane and 4.01 along c, with a root mean square of 4.46. The root-mean-square velocity is 3.29 × 10⁵ m/s. On their own k-mesh, these sums have 1.02 states per eV and atom at the Fermi level.", "The resistivity times λ is 9.37 × 10⁻¹⁶ Ω m² in the ab plane and 11.9 along c, with a harmonic mean of 10.1.", "These figures aren't quite converged: between the two densest k-meshes that were used, the lowest, the middle and the highest plasma frequency differ by 0.18, 0.19 and 0.19 eV, and their root mean square by 4%.", "These figures fail our check of the slopes at some points, where the interpolated ones are about 7% too shallow."]}, "run_times": {"this_property": ["r²SCAN single point with band energies, 43 runs (20 atoms, 144 k-points): from 18 s (bands at 98 k-points) to 3.2 min (bands at 320 k-points) on 16 vCPUs, summing to 60 min.", "BoltzTraP2, band interpolation and Boltzmann transport, 5 runs (20 atoms, 15 bands): from 4 s (44 irreducible k-points) to 17 s (1,224 irreducible k-points) on 4 vCPUs (AMD EPYC), summing to 42 s.", "BoltzTraP2, band interpolation and Boltzmann transport, 2 runs (20 atoms, 15 bands): 61 s (3,250 irreducible k-points) and 6.1 min (8,820 irreducible k-points) on 32 vCPUs (AMD EPYC).", "Together these used 20 vCPU-hours."]}}